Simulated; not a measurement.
{"formula": "Y2BiGaS6", "space_group": "P2_1/m", "property": "band gap", "method": {"name": "HSE06, without phonons or spin–orbit coupling, but for the values that name the coupling", "program": "dft", "known_error": "In our tests on 56 compounds of Tl, Pb or Bi, HSE06 without spin–orbit coupling missed the measured gap by 0.5 eV on average, and was usually too wide."}, "notes": ["HSE06's band edges were sought on its k-mesh, at points where the ground state's bands lie at or near their edges, and where its own levels pointed to a narrower gap. So a place that symmetry doesn't fix is usually taken from those bands, and is only rough.", "The change that spin–orbit coupling makes to the gap is from HSE06 made self-consistent with it.", "In our tests on 16 gaps under 4 eV, HSE06 with the coupling was 0.2 eV narrower than measured on average, and it can be 1 eV narrower in an ionic crystal.", "Coordinates of k are in the reciprocal axes of the conventional cell."], "structure": {"cell": {"a": 11.39, "b": 3.888, "c": 12.734, "beta": 116.54}, "sites": [["Y", "2e", 0.0591, 0.25, 0.1474], ["Y", "2e", 0.2571, 0.25, 0.7239], ["Bi", "2e", 0.4112, 0.25, 0.1111], ["Ga", "2e", 0.8224, 0.25, 0.5966], ["S", "2e", 0.0317, 0.25, 0.7572], ["S", "2e", 0.2723, 0.25, 0.3716], ["S", "2e", 0.499, 0.25, 0.7306], ["S", "2e", 0.6411, 0.25, 0.1032], ["S", "2e", 0.842, 0.25, 0.9369], ["S", "2e", 0.8453, 0.25, 0.4321]], "relaxed_in": "r²SCAN+rVV10", "starting_structure": "a calculated one from the Open Quantum Materials Database"}, "values": {"band_gap_eV": 2.78, "gap_type": "indirect", "valence_top_at": "zone-boundary point k = (0.5, 0, 0)", "conduction_bottom_at": "zone-boundary point k = (0.5, 0, −0.5)", "least_direct_gap_eV": 2.85, "least_direct_gap_at": "near k = (0.27, 0, 0.27)", "band_gap_with_spin_orbit_eV": 2.31, "gap_type_with_spin_orbit": "indirect, but nearly direct", "least_direct_gap_with_spin_orbit_eV": 2.33}, "ground_state": {"method": "r²SCAN+rVV10", "program": "dft", "energy_above_hull_meV_per_atom": 44, "band_gap_eV": 2.27, "band_gap_with_spin_orbit_eV": 1.87, "magnetic_order": "none"}, "notes_on_the_results": {"notes": ["At their nearest, the two edges' k-points lie 0.28 Å⁻¹ apart."]}, "run_times": {"this_property": ["HSE06 single point with band energies, 2 runs (20 atoms): 20 s (15 k-points, bands at 3 k-points) and 47 s (18 k-points, bands at 9 k-points) on 16 vCPUs (AMD EPYC).", "HSE06+SOC single point with band energies (20 atoms, 15 k-points, bands at 3 k-points): 2.3 min on 32 vCPUs (AMD EPYC).", "Together these used 90 vCPU-minutes."]}}